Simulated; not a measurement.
{"formula": "Pd5AuIn6", "space_group": "Cmmm", "property": "orbital make-up of the electronic states", "method": {"name": "r²SCAN, with Löwdin's projections of the states", "program": "our DFT code", "known_error": "In our tests on 61 crystals, our DFT code and VASP agreed within 0.05 eV on a centre and 1 point on a share nine times in ten, but another choice of orbitals often changes a share by 10 to 60% of itself, and typically moves a centre by 0.1 eV, or by 0.3 for an early metal's d and 0.7 for a metal's p."}, "notes": ["Our DFT code projects the states on free atoms' orbitals, made orthogonal by Löwdin's method, and our own script averages over energy, so counts and shares are approximate.", "A shell's centre is the mean energy of the middle 80% of its filled states, over all its element's atoms, and its marks are the means around their 10% and 90% points. Its count includes its share of the bonds, so a formally empty shell has one too.", "Energies are from the Fermi level, and states are counted down to −12 eV, or −17 for In 5s and In 5p. A shell may have gaps between its marks, so its centre is a mean and needn't be a level. Weight in a distant band can pull a mark far out, and the centre too.", "Densities of states are of both spins, and are converged to about 5%, except beside narrow peaks and in dips. Those at the Fermi level are averaged over about 0.1 eV, so beside a steep edge they take in its tail.", "The rest of the states lies in shells that aren't named, such as most elements' outer s, or in no orbital, as between the atoms. Most metals' empty p shells aren't projected on, so their neighbours' counts and shares take in part of that weight.", "These states are calculated without spin–orbit coupling, which would split Au 5d and In 5p."], "values": {"filled_shells": {"Pd 4d": {"electrons_per_atom": 9.4, "centre_eV": -3.32, "lower_mark_eV": -4.9, "upper_mark_eV": -1.9}, "Au 5d": {"electrons_per_atom": 9.6, "centre_eV": -5.37, "lower_mark_eV": -6.7, "upper_mark_eV": -3.7}, "In 5s": {"electrons_per_atom": 1.0, "centre_eV": -6.72, "lower_mark_eV": -9.2, "upper_mark_eV": -1.9}, "In 5p": {"electrons_per_atom": 2.1, "centre_eV": -4.01, "lower_mark_eV": -7.9, "upper_mark_eV": -0.7}}, "states_at_the_fermi_level_per_eV_per_atom": 0.31, "mean_states_per_eV_per_atom_in_ranges_from_the_fermi_level": {"−1.5 to 0 eV": 0.41, "−0.3 to 0 eV": 0.31, "0 to 0.3 eV": 0.31, "0 to 1.5 eV": 0.26}, "shares_at_the_fermi_level_percent": {"In 5p": 43, "Pd 4d": 25, "In 5s": 20, "Au 5d": 2, "the rest": 9}, "states_at_the_fermi_level_per_eV_per_atom_of_its_element": {"Pd 4d": 0.19, "Au 5d": 0.079, "In 5s": 0.13, "In 5p": 0.27}}, "structure": {"cell": {"a": 4.655, "b": 14.052, "c": 6.541}, "sites": [["Pd", "2a", 0, 0, 0], ["Pd", "4i", 0, 0.3397, 0], ["Pd", "4j", 0, 0.3298, 0.5], ["Au", "2d", 0, 0, 0.5], ["In", "4l", 0, 0.5, 0.2484], ["In", "8n", 0, 0.1699, 0.2449]], "relaxed_in": "r²SCAN", "starting_structure": "a calculated one from the Alexandria database"}, "ground_state": {"method": "r²SCAN", "program": "our DFT code", "energy_above_hull_meV_per_atom": 37, "magnetic_order": "none"}, "notes_on_the_results": {"notes": ["Within 1.5 eV of the Fermi level the density of states, per eV and atom and averaged over about 0.1 eV, is highest (0.59) at −1.45 eV. It stays above half of that from −1.73 to +0.23 eV, which reaches beyond those 1.5 eV. Within 1.5 eV of the Fermi level it is lowest (0.21) at +0.60 eV.", "The remaining notes are on the crystal's structure and ground state.", "The crystal's relaxation began in space group P2/m with 12 atoms in the primitive cell, and ended within 0.03 Å of the higher symmetry of space group Cmmm."]}, "run_times": {"this_property": ["Our DFT code, r²SCAN single point with density of states (12 atoms, 240 k-points, 1,500-point k-mesh for the density of states): 57 s on 16 vCPUs (AMD EPYC)."]}}